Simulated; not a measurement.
{"material": "amorphous SiO₂/largely crystalline HfO₂ with an oxide layer of 75% Ti and 25% Eu", "family": "dipole layers between amorphous silica and largely crystalline hafnia", "design": {"dopant": "Eu", "codopant": "Ti", "share": 75}, "added_cations_1e14_per_cm2": {"Eu": 1.81, "Ti": 5.44}, "method": "Learned potentials made this structure. NEP89 quenched the two films, and PET-MAD relaxed them, and then, with every mass set to 25 u, melted the middle of the stack at 5000 K, held it at 3200 K for 4.5 ps, cooled it to 1400 K in 9 ps and then to 100 K, and relaxed it. r²SCAN in VASP at 420 eV (PAW, Γ point, dipole correction) then relaxed it for up to 12 steps, towards 0.12 eV/Å. Atoms tagged 0 stayed where the potentials put them, and those tagged 2 moved as one body. A threshold shift is the vacuum step of a blank, which is the same stack with a layer of HfO₂, less this stack's. The learned potential is poor for open 4f shells, so it melted Y in place of Eu, and only the DFT relaxation tells the two apart. There Eu is trivalent, with its 4f electrons held in the core, so their levels are left out of the gap. Our DFT code has no PAW file of Eu, Gd or Yb with 4f in the core, so VASP calculated these cells. The undoped ones are our DFT code's.", "check_against_measurements": "This method missed its check: for six elements, differences between mean shifts were 0.32 V off, where 0.25 was allowed and predicting no change gives 0.44. That supports a large change's direction, and not its size. The other quantities are unchecked. No measured shift was compared for Eu. Measured with Ti alone, in other stacks: about +0.25 V for 1 nm of its oxide (Maeng et al., Applied Physics Letters 96, 082905, 2010).", "limits": "There is no silicon channel, gate metal or fixed charge, and the layer was put at the interface by hand. The potentials have no explicit long-range electrostatics. PET-MAD's energies favour large dipoles more than r²SCAN's do, so it probably exaggerates differences between layers. The slab's free faces can set its gap. The melt's height is fixed by an assumed volume for each oxide, which the added thickness mostly repeats.", "note": "This is one small glass. Its step scatters from glass to glass by 0.6 to 1.2 V, depending on the layer, so only the mean of many is a prediction. A state's shares are of its weight inside VASP's PAW spheres, and another division would give other shares.", "zero_of_the_shifts": "The blank only adds HfO₂ to HfO₂, which should shift nothing, yet its vacuum step lies 0.26 ± 0.05 V from that of the stack with no layer, for an unknown cause. So the zero of these shifts is unsure by about that much, and those from the blank were mostly more negative than the measured ones. This layer's mean shift is negative from the blank and positive from the stack with no layer, so the calculation doesn't show which way it moves a threshold.", "threshold_shift_of_all_cells_V": {"mean": -0.197, "standard_error": 0.057, "cells": 125, "mean_from_the_stack_with_no_layer": 0.061}, "r2SCAN": {"vacuum_step_hafnia_less_silica_eV": -1.949, "slab_gap_eV": 2.663, "highest_filled_state_shares": {"O": 0.92, "Si": 0.0, "Hf": 0.05, "Eu": 0.0, "Ti": 0.02}, "lowest_empty_state_shares": {"O": 0.08, "Si": 0.0, "Hf": 0.03, "Eu": 0.01, "Ti": 0.89}, "threshold_shift_V": 0.021, "largest_force_left_eV_per_angstrom": 0.114, "dopants": {"Eu": {"effective_coordination_number": 4.4, "oxygen_bond_angstrom": 2.259, "share_of_its_oxygens_on_Si": 0.4, "share_of_its_oxygens_on_Hf": 0.4}, "Ti": {"effective_coordination_number": 4.61, "oxygen_bond_angstrom": 1.899, "share_of_its_oxygens_on_Si": 0.35, "share_of_its_oxygens_on_Hf": 0.62}}, "Si_O_Si_bridges": 41, "oxygens_on_one_Si": 14, "O_O_bonds": 0}, "structure_from_the_learned_potentials": {"cell_angstrom": [10.5, 10.5, 29.0], "elements": "O O O O Si O O Si Si Si O O Si O O O O Si Si O O O O O Si Si O Si O O O O O Si Si Si O Si Si Si Si O O O O O O Si O O O O O O O O O O Si Si Si O O Si O O Si O O O Si O O O O O Hf O O Hf O O O O Hf O O O O O O O Hf O Hf O Hf O O Hf O O Hf Hf Hf Hf O Hf Hf O O Hf O O Hf O O O O O O Hf Hf O Hf O O O O O Hf Hf Hf O O Hf O Hf O O Hf O O O O Eu Ti O Ti O O O O O O Ti O O Ti O Ti O O O Eu Ti O", "tags": "10110100000110001001000101100101011111111000110110010101111011101001000121111222212212211111221112221112111221121212212121112112121222221221122211111111111111111111111", "positions_angstrom": [[1.445, 10.356, 10.035], [8.428, 9.501, 7.399], [1.369, 2.449, 9.492], [3.774, 6.991, 12.452], [6.46, 1.243, 5.922], [7.82, 4.038, 12.53], [7.334, 5.438, 5.639], [0.918, 10.482, 6.436], [5.293, 10.36, 8.167], [8.407, 6.592, 6.098], [3.147, 2.494, 6.005], [7.715, 9.263, 17.785], [6.5, 7.842, 10.92], [2.041, 4.934, 5.976], [6.105, 4.55, 7.889], [6.341, 0.931, 7.515], [5.321, 0.182, 9.742], [0.314, 2.493, 8.249], [7.405, 8.448, 8.094], [9.469, 10.231, 9.494], [0.814, 1.424, 7.159], [8.409, 8.034, 5.267], [5.873, 8.886, 7.706], [4.474, 5.109, 10.15], [0.693, 5.272, 6.843], [2.832, 0.397, 12.986], [5.774, 1.321, 12.043], [3.574, 0.929, 6.051], [9.287, 2.164, 8.642], [5.36, 2.771, 9.731], [3.861, 0.274, 7.526], [4.196, 0.704, 13.823], [2.281, 0.068, 5.538], [0.366, 9.483, 9.175], [3.487, 8.143, 11.35], [0.946, 5.477, 12.283], [6.498, 2.232, 14.401], [1.155, 6.766, 9.613], [9.084, 1.22, 9.96], [1.456, 0.236, 15.682], [5.805, 0.965, 13.616], [7.872, 6.982, 7.59], [10.147, 10.115, 5.488], [5.003, 0.852, 5.252], [7.121, 8.632, 12.176], [0.082, 7.979, 9.636], [0.218, 3.897, 7.508], [5.99, 1.476, 10.464], [2.4, 1.477, 11.82], [9.927, 5.966, 6.072], [1.153, 6.205, 8.071], [5.362, 4.772, 13.028], [7.592, 0.254, 5.262], [3.002, 9.457, 12.202], [3.555, 4.084, 8.016], [7.588, 1.406, 10.391], [2.52, 7.532, 10.173], [7.635, 6.277, 17.861], [1.264, 1.344, 10.685], [6.264, 4.364, 6.257], [6.869, 5.29, 12.611], [6.692, 6.26, 11.296], [0.705, 5.612, 10.647], [4.898, 4.13, 8.93], [10.184, 1.535, 11.161], [6.743, 2.852, 5.808], [3.355, 4.049, 6.39], [7.388, 6.244, 13.876], [0.94, 9.397, 7.64], [4.732, 4.597, 5.702], [8.635, 9.6, 5.79], [7.409, 8.32, 9.688], [4.439, 9.498, 21.932], [2.865, 7.628, 20.186], [6.439, 7.924, 15.427], [3.072, 4.491, 20.134], [4.151, 4.072, 18.436], [7.208, 0.752, 23.692], [1.91, 9.497, 21.726], [0.668, 2.499, 23.314], [7.208, 7.754, 23.704], [1.537, 9.119, 15.632], [7.207, 4.247, 23.698], [4.764, 4.253, 23.74], [1.412, 2.813, 19.582], [4.764, 7.747, 23.743], [4.443, 2.501, 21.927], [0.461, 4.281, 20.409], [0.01, 0.766, 16.341], [8.096, 1.88, 17.764], [8.174, 4.034, 19.502], [10.179, 9.496, 18.325], [5.913, 2.499, 23.321], [9.686, 9.498, 21.935], [0.566, 7.682, 14.717], [1.611, 0.57, 14.063], [4.085, 0.697, 17.893], [4.766, 0.751, 23.743], [7.159, 6.007, 21.743], [5.911, 9.498, 23.324], [2.023, 4.288, 17.94], [10.145, 5.548, 18.358], [6.433, 9.686, 16.308], [0.662, 5.999, 23.317], [6.957, 2.365, 19.532], [6.93, 9.489, 19.678], [5.542, 2.59, 18.047], [3.325, 7.749, 22.212], [5.907, 6.0, 23.324], [5.694, 4.269, 19.837], [2.153, 6.803, 17.89], [8.572, 7.751, 22.225], [5.639, 0.473, 19.422], [7.157, 9.5, 21.739], [1.43, 5.87, 19.696], [4.442, 6.001, 21.924], [10.02, 4.253, 23.745], [0.652, 0.858, 19.636], [1.961, 7.752, 23.69], [5.582, 7.886, 19.684], [9.688, 6.002, 21.931], [6.594, 6.084, 19.595], [1.202, 9.38, 19.715], [5.482, 0.934, 16.343], [3.328, 4.25, 22.209], [4.806, 9.159, 17.272], [10.153, 7.084, 16.431], [1.914, 2.502, 21.726], [2.4, 4.687, 12.345], [1.961, 4.246, 23.683], [9.342, 7.559, 18.251], [3.33, 0.749, 22.209], [8.576, 4.251, 22.224], [10.021, 0.75, 23.743], [9.69, 2.503, 21.931], [0.666, 9.497, 23.316], [4.937, 6.031, 18.03], [8.578, 0.75, 22.221], [1.961, 0.747, 23.68], [2.646, 0.9, 16.53], [3.817, 7.791, 18.442], [1.912, 6.006, 21.73], [10.019, 7.747, 23.748], [7.163, 2.505, 21.737], [8.234, 0.697, 20.066], [6.35, 5.855, 16.09], [9.1, 4.014, 17.748], [9.202, 8.504, 14.259], [7.533, 8.216, 13.862], [4.959, 8.277, 10.651], [10.448, 4.541, 13.101], [0.254, 7.577, 19.803], [0.904, 6.998, 12.86], [10.148, 4.25, 16.131], [6.677, 10.182, 14.238], [0.982, 5.484, 16.728], [1.707, 6.064, 15.259], [3.282, 2.153, 19.033], [4.018, 5.284, 11.926], [4.924, 4.079, 16.186], [6.14, 2.762, 16.181], [2.882, 9.725, 18.755], [10.347, 2.713, 18.25], [8.148, 7.696, 20.046], [9.041, 3.556, 14.182], [9.753, 0.9, 18.056], [7.62, 3.981, 16.224]]}, "structure_after_r2SCAN": {"cell_angstrom": [10.5, 10.5, 29.0], "elements": "O O O O Si O O Si Si Si O O Si O O O O Si Si O O O O O Si Si O Si O O O O O Si Si Si O Si Si Si Si O O O O O O Si O O O O O O O O O O Si Si Si O O Si O O Si O O O Si O O O O O Hf O O Hf O O O O Hf O O O O O O O Hf O Hf O Hf O O Hf O O Hf Hf Hf Hf O Hf Hf O O Hf O O Hf O O O O O O Hf Hf O Hf O O O O O Hf Hf Hf O O Hf O Hf O O Hf O O O O Eu Ti O Ti O O O O O O Ti O O Ti O Ti O O O Eu Ti O", "tags": "10110100000110001001000101100101011111111000110110010101111011101001000121111222212212211111221112221112111221121212212121112112121222221221122211111111111111111111111", "positions_angstrom": [[1.407, 10.357, 10.024], [8.428, 9.501, 7.399], [1.359, 2.461, 9.495], [3.714, 6.987, 12.44], [6.46, 1.243, 5.922], [7.706, 3.974, 12.485], [7.334, 5.438, 5.639], [0.918, 10.482, 6.436], [5.293, 10.36, 8.167], [8.407, 6.592, 6.098], [3.147, 2.494, 6.005], [7.363, 8.977, 17.655], [6.472, 7.831, 10.892], [2.041, 4.934, 5.976], [6.105, 4.55, 7.889], [6.341, 0.931, 7.515], [5.319, 0.156, 9.741], [0.314, 2.493, 8.249], [7.405, 8.448, 8.094], [9.439, 10.219, 9.491], [0.814, 1.424, 7.159], [8.409, 8.034, 5.267], [5.873, 8.886, 7.706], [4.498, 5.059, 10.212], [0.693, 5.272, 6.843], [2.722, 0.342, 12.92], [5.667, 1.305, 12.021], [3.574, 0.929, 6.051], [9.287, 2.164, 8.642], [5.349, 2.749, 9.696], [3.861, 0.274, 7.526], [4.062, 0.627, 13.785], [2.281, 0.068, 5.538], [0.339, 9.468, 9.168], [3.45, 8.113, 11.301], [0.893, 5.336, 12.225], [6.355, 2.137, 14.375], [1.127, 6.735, 9.605], [9.056, 1.212, 9.949], [1.207, 0.141, 15.531], [5.665, 0.888, 13.577], [7.872, 6.982, 7.59], [10.147, 10.115, 5.488], [5.003, 0.852, 5.252], [7.081, 8.651, 12.129], [0.066, 7.962, 9.646], [0.218, 3.897, 7.508], [5.964, 1.465, 10.454], [2.37, 1.478, 11.796], [9.927, 5.966, 6.072], [1.153, 6.205, 8.071], [5.408, 4.99, 13.267], [7.592, 0.254, 5.262], [2.926, 9.421, 12.125], [3.555, 4.084, 8.016], [7.566, 1.395, 10.42], [2.498, 7.484, 10.139], [7.362, 6.064, 17.703], [1.231, 1.346, 10.669], [6.264, 4.364, 6.257], [6.911, 5.327, 12.62], [6.651, 6.248, 11.288], [0.708, 5.528, 10.592], [4.898, 4.13, 8.93], [10.153, 1.529, 11.156], [6.743, 2.852, 5.808], [3.355, 4.049, 6.39], [7.603, 6.268, 13.782], [0.94, 9.397, 7.64], [4.732, 4.597, 5.702], [8.635, 9.6, 5.79], [7.406, 8.293, 9.681], [4.059, 9.332, 21.757], [2.522, 7.464, 20.028], [6.224, 7.801, 15.226], [2.718, 4.332, 19.967], [3.846, 3.894, 18.308], [6.828, 0.585, 23.517], [1.53, 9.33, 21.551], [0.288, 2.332, 23.14], [6.828, 7.588, 23.529], [1.327, 9.027, 15.53], [6.827, 4.081, 23.523], [4.384, 4.086, 23.566], [1.052, 2.674, 19.383], [4.384, 7.58, 23.568], [4.063, 2.334, 21.752], [0.119, 4.138, 20.223], [-0.269, 0.694, 16.097], [7.67, 1.499, 17.562], [7.839, 3.809, 19.335], [9.862, 9.369, 18.094], [5.533, 2.332, 23.146], [9.306, 9.331, 21.76], [0.35, 7.595, 14.635], [1.439, 0.476, 13.928], [3.769, 0.542, 17.771], [4.386, 0.584, 23.568], [6.779, 5.841, 21.568], [5.531, 9.332, 23.149], [1.698, 4.106, 17.779], [9.855, 5.464, 18.216], [6.11, 9.502, 16.19], [0.282, 5.832, 23.142], [6.646, 2.149, 19.391], [6.598, 9.303, 19.531], [5.208, 2.381, 17.991], [2.945, 7.582, 22.037], [5.527, 5.833, 23.149], [5.363, 4.137, 19.683], [1.856, 6.641, 17.76], [8.192, 7.584, 22.05], [5.3, 0.26, 19.284], [6.777, 9.334, 21.564], [1.095, 5.742, 19.549], [4.062, 5.834, 21.749], [9.64, 4.086, 23.57], [0.318, 0.716, 19.423], [1.581, 7.585, 23.515], [5.247, 7.723, 19.528], [9.308, 5.836, 21.756], [6.257, 5.93, 19.402], [0.862, 9.254, 19.519], [5.187, 0.758, 16.246], [2.948, 4.083, 22.034], [4.461, 8.971, 17.089], [9.894, 6.97, 16.286], [1.534, 2.335, 21.551], [2.412, 4.669, 12.355], [1.581, 4.079, 23.508], [9.009, 7.45, 18.076], [2.95, 0.582, 22.034], [8.196, 4.084, 22.049], [9.641, 0.584, 23.569], [9.31, 2.336, 21.756], [0.286, 9.33, 23.141], [4.624, 5.875, 17.875], [8.198, 0.584, 22.046], [1.581, 0.58, 23.505], [2.354, 0.821, 16.419], [3.512, 7.633, 18.303], [1.532, 5.839, 21.555], [9.639, 7.58, 23.573], [6.783, 2.338, 21.562], [7.872, 0.513, 19.942], [6.002, 5.659, 15.807], [8.774, 4.042, 17.616], [9.134, 8.647, 14.229], [7.488, 8.211, 13.811], [4.927, 8.237, 10.621], [10.45, 4.26, 12.932], [-0.083, 7.466, 19.617], [0.686, 6.834, 12.819], [9.868, 4.153, 15.983], [6.511, 10.102, 14.196], [0.738, 5.356, 16.585], [1.526, 5.969, 15.157], [2.94, 1.994, 18.895], [4.041, 5.272, 11.993], [4.643, 3.832, 16.125], [5.932, 2.547, 16.169], [2.58, 9.571, 18.628], [9.927, 2.595, 18.087], [7.809, 7.525, 19.888], [9.02, 3.239, 14.032], [9.426, 0.773, 17.813], [7.346, 3.838, 16.214]]}, "run_times": ["melt and quench of 2 cells with the learned potential PET-MAD, 64 runs (167 atoms): 2,162 to 5,588 s each on 4 vCPUs (AMD EPYC, Intel Xeon).", "r²SCAN relaxation in VASP, 128 runs (167 atoms): 905 to 18,581 s each on 16 vCPUs (AMD EPYC, Intel Xeon).", "HSE06 single point in VASP, 4 runs (167 atoms): 1,545 to 2,309 s each on 16 vCPUs (AMD EPYC)."]}